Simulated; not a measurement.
{"formula": "LaCu2Zn2", "space_group": "I4/mmm", "property": "optical response and colour of a metal", "method": {"name": "r²SCAN", "program": "dft", "known_error": "In our tests on 21 metals, its reflectance near 633 nm missed the measured one by 4 percentage points in the median, but by 19 to 28 in copper, TiN and AuAl₂, and in an earlier test by 38 in VN."}, "notes": ["The spectrum is that of independent particles, without local fields or spin–orbit coupling. The free electrons' damping isn't calculated, but taken as 0.1 eV. The transitions between bands are smeared by 0.1 eV, and their lifetimes, which would smooth peaks and dips, are left out.", "A reflectance is a flat surface's at normal incidence, and the colour is that of its mirror reflection in daylight. They and ε are means over polarisations. The film is free-standing and has that mean ε, and the sunlight is AM1.5G. The sphere is far smaller than the wavelength, and a value for a range is a mean over photon energy.", "r²SCAN puts the filled d bands of Cu too high, so any transitions from them begin too low, in a true metal by some tenths of an eV. r²SCAN misplaces the f levels of La, so the transitions from or to them are unreliable.", "The lowest plasmon is taken as the first energy at which ε₁ rises through zero with an ε₂ under 2, or under 5 if that zero is sharp. The strongest peak of energy loss can lie far higher. Over 8 eV ε₁ often grazes zero, so the plasmon can be many eV wide, and another zero could have counted. Its energy hasn't been tested against measurement."], "values": {"unscreened_plasma_energy_of_free_electrons_eV": 5.74, "least_unscreened_plasma_energy_over_polarisations_eV": 5.22, "polarisation_of_plasmon_and_onset": "across c", "lowest_plasmon_eV": 12.03, "interband_onset_eV": null, "reflectance_percent": {"450 nm": 58, "550 nm": 58, "633 nm": 69, "650 nm": 71}, "permittivity_at_633_nm": {"ε1": -10, "ε2": 9.5}, "interband_ε2": {"0.5 eV": 107, "0.75 eV": 69, "1 eV": 33, "1.25 eV": 22, "1.5 eV": 15, "2 eV": 9.0, "3 eV": 7.7, "5 eV": 5.4}, "plasmonic_quality_−ε1/ε2_at_633_nm": 1.1, "colour_CIELAB": {"L*": 82, "a*": 4, "b*": 3, "C*": 5}, "sunlight_absorbed_by_an_opaque_piece_percent": 27, "daylight_through_a_10_nm_film_percent": 36, "width_of_hyperbolic_range_eV": 0.0, "absorption_of_a_small_sphere_in_water_um2_per_um3": {"400 to 700 nm": 25, "700 to 1350 nm": 3.1}, "mean_interband_ε2_from_800_to_2500_nm": 45}, "structure": {"cell": {"a": 4.089, "c": 10.825}, "sites": [["La", "2a", 0, 0, 0], ["Cu", "4e", 0, 0, 0.3847], ["Zn", "4d", 0, 0.5, 0.25]], "relaxed_in": "r²SCAN", "starting_structure": "a calculated one from the Alexandria database"}, "ground_state": {"method": "r²SCAN", "program": "dft", "energy_above_hull_meV_per_atom": 47, "magnetic_order": "none"}, "notes_on_the_results": {"notes": ["The free electrons' plasma energy is 5.74 eV (6.0 across c and 5.2 along c). The plasmon is given for light polarised across c, where the crystal conducts best. With the transitions between bands, the lowest plasmon lies at 12.03 eV, where that polarisation's ε₁ rises through zero and ε₂, with the free electrons' part, is 0.81.", "For light polarised across c, the ε₂ of the transitions between bands is already over 1 at 0.3 eV, the lowest energy that is looked at, so no onset is given. A clear window, in which it stays under 1 just above the plasmon, is looked for only where the plasmon lies under 5 eV.", "At 633 nm, depending on the polarisation, it reflects 71% across c and 65% along c, a contrast of 6 points.", "The absorption of a small sphere of it in water has no strong, clear peak between 0.5 and 5 eV, but rises to 94 μm² per μm³ by 5 eV. The sphere's plasmon needs ε₁ near −3.5 and a small ε₂."]}, "run_times": {"this_property": ["r²SCAN single point with independent-particle optics (5 atoms, 800 k-points, 400-point k-mesh for the optics, 79 bands, k·p interpolation between the k-points): 44 s on 4 vCPUs (AMD EPYC)."]}}